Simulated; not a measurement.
{"formula": "Y4AgAl12", "space_group": "Im-3m", "property": "electric field gradients and quadrupole couplings", "method": {"name": "r²SCAN", "program": "dft", "known_error": "In our tests on 74 crystals, 83 quadrupole couplings of various elements lay typically 10% from the measured ones, and within 25% four times in five, though small ones can be far off."}, "notes": ["The gradients are for atoms at rest. Vzz is the tensor's principal value of largest size. A coupling is the size of eQVzz/h, for the isotope's tabulated quadrupole moment Q (Stone, IAEA, INDC(NDS)-0833, 2021). A site's number counts its element's sites in the structure's order."], "caution": "Some of these results are doubtful; see the notes after them.", "structure": {"cell": {"a": 8.676}, "sites": [["Y", "8c", 0.25, 0.25, 0.25], ["Ag", "2a", 0, 0, 0], ["Al", "12d", 0.25, 0, 0.5], ["Al", "12e", 0.3024, 0, 0]], "relaxed_in": "r²SCAN", "starting_structure": "a calculated one from the Alexandria database"}, "values": {"sites": {"Y": {"Vzz_1e21_V_per_m2": 4.83, "asymmetry": 0.0}, "Ag": {"Vzz_1e21_V_per_m2": 0.0}, "Al1": {"Vzz_1e21_V_per_m2": 1.64, "asymmetry": 0.0, "Vzz_axis": "along ⟨100⟩", "isotope": "27Al", "quadrupole_coupling_size_MHz": 5.81, "highest_NQR_line_MHz": 1.74}, "Al2": {"Vzz_1e21_V_per_m2": 1.12, "asymmetry": 0.0, "Vzz_axis": "along ⟨100⟩ (towards a neighbouring Ag)", "isotope": "27Al", "quadrupole_coupling_size_MHz": 3.98, "highest_NQR_line_MHz": 1.2}}}, "ground_state": {"method": "r²SCAN", "program": "dft", "energy_above_hull_meV_per_atom": 14, "magnetic_order": "none"}, "notes_on_the_results": {"notes": ["By Löwdin's projections, Al1's p orbital along the axis of Vzz holds 0.63 electrons, and the two across it 0.77 each on average; Al2's p orbital along the axis of Vzz holds 0.74 electrons, and the two across it 0.76 each on average. These counts move charge from anions to cations, so they compare only between sites with like neighbours, and to about 0.03 electron. In our tests an imbalance of under 0.2 electron followed the gradient poorly.", "At Y, a coarser mesh of k-points may change the gradient by up to a quarter, or by 0.04 × 10²¹ V/m² where it is small."]}, "run_times": {"this_property": ["r²SCAN single point with electric field gradients (17 atoms, 9×9×9 k-mesh): 6 s on 16 vCPUs (AMD EPYC).", "r²SCAN single point with electric field gradients (17 atoms, 7×7×7 k-mesh): 10 s on 4 vCPUs (AMD EPYC).", "r²SCAN single point (17 atoms, 7×7×7 k-mesh): 15 s on 4 vCPUs (AMD EPYC).", "Together these used 3.3 vCPU-minutes."]}}